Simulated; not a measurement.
{"step": "Si2Cl6* → 2 SiCl3*", "face": "ZrSi₂(021)", "about": "Part of a network of reactions for the thermal atomic layer deposition of ZrSi2 on itself. The slab was cut from the crystal at rev-vdW-DF2's lattice (a = 3.698, b = 14.789, c = 3.674 Å), and is 8.9 Å thick, with its lowest 56% of atoms held and Si outermost. In rev-vdW-DF2 it had the lowest surface energy, by only 2.8%, of 36 endings of 9 low-index faces that aren't polar, each in its smallest cell, at chemical potentials midway between those of the film's equilibria with its two neighbouring solids. In rev-vdW-DF2's tests of this slab with Cl, CO and an adatom, a finer k-mesh than the energies' moved an energy of adsorption by up to 0.02 eV (1.3%), a wider cell (where the site was the same) by 0.03 eV (2.3%), and more held layers by 0.10 eV (7.1%), where the percentages are of those energies' mean size. By rev-vdW-DF2's static energies this ending would take up more Si even at the film's Si-poor limit, so a lone fragment here binds to a face that would probably be partly covered.", "method": "Plane-wave PAW DFT in our DFT code. rev-vdW-DF2 made the structures and vibrations, from starts that learned potentials proposed, and r²SCAN+rVV10, optB88-vdW and RPBE are single points on those structures. optB88-vdW is close kin to rev-vdW-DF2, so their agreement shows little, and RPBE has no dispersion, so it binds large fragments too weakly. A star marks what is adsorbed. Each fragment is alone in its cell on a clean face, where a film that grows is crowded and rough. Energies are electronic, with no zero-point energy unless they say so. The slab is Zr18Si36, with its lowest 30 atoms held, in a cell of 0.92 nm² by 27.5 Å, with a dipole correction. Its k-mesh is 2×2 shifted for structures and 3×3 for energies, which are extrapolated from a Gaussian smearing of 0.2 eV. Each energy had a search for lower electronic states. rev-vdW-DF2's also tested for a magnet, and the other methods have spin only where it found one. Wavenumbers are with the slab held still, so by the reduced mass the stretch of a bond to one of its atoms is too low, by up to about half where that atom is much the lighter. Reactants and products are each at their lowest found, and apart, from runs that aren't among those timed here. For a metal complex that any cycle doses, a whole silane, H2, O2, O3 and N2O, that is only among the forms in which it lands from the gas. Free molecules and solids were relaxed in rev-vdW-DF2 too, in cells and meshes of their own, and each method has one cutoff for them and the slab. Atoms count as bonded within 1.22 times the sum of their covalent radii plus 0.1 Å, and hollows of different stacking aren't told apart.", "search": "The learned potential PET-MAD began 36 scans and 80 guesses with the bonds half made, and refined the lowest. Another learned potential climbed from 32 copies of the lowest tops. DFT tried 3 of the lowest paths, and a lower one may exist. Moves between sites and conformers are taken to be faster than the step. One calculator jumped between all these structures, which is the likely cause of any warning on its trajectory's energy.", "known_errors": ["Against 15 barriers of small molecules on Ru, Rh, Ir and NiAl, derived from measurements (three are those of functionals that match molecular beams, one of them RPBE), the mean absolute error was 0.41 eV (46% of the mean size) in rev-vdW-DF2, 0.50 (55%) in r²SCAN+rVV10, 0.35 (39%) in optB88-vdW and 0.16 (18%) in RPBE. On average rev-vdW-DF2 put the 7 from the gas 0.56 eV (77%) too low, the 5 splittings on the surface 0.29 eV (31%) too low and the 3 recombinations 0.28 eV (22%) too high. In rev-vdW-DF2, 29 differences between them of over 0.2 eV (0.87 on average) were 58% off, and 86% had the right sign. So rev-vdW-DF2 missed our pass mark (0.2 eV and 25%, with differences under 50% off and 85% right in sign). RPBE met it. Trends between faces are barely tested. No measured case had a halogen, a precursor or a large ligand, or was on Mo or a silicide.", "A random 162 steps were searched again on PET-MAD alone, about three times as hard and from another seed. In rev-vdW-DF2 its top was over 0.1 eV lower (about 14% of a typical barrier) in 24, and that much higher in 11. Only 10 of the lower ones were converged saddles that lead to the products, and those were at most 0.5 eV lower.", "As a test of the program alone, VASP made r²SCAN+rVV10 single points on the same structures for 1099 steps of smaller fragments without spin. Its barriers differed from our DFT code's by a mean 0.004 eV (0.6% of their mean size), and by at most 0.03."], "outcome": "On the lowest proposed path DFT couldn't converge this step's saddle, so the barrier is only an estimate, which may be too high or too low. The top is no stationary point: DFT relaxed it with its reacting coordinates held where PET-MAD's path was highest, and with springs on any other bond within the adsorbate that was about to part. An earlier saddle, 0.02 eV lower in rev-vdW-DF2, changes how the reactants are bound, and this top is from a further search that began beyond it. Its distances from the slab were held too, as a first relaxation slid away from that point or was otherwise unsound. ", "reaction_energy_eV": {"rev-vdW-DF2": -1.79, "r²SCAN+rVV10": -1.94, "optB88-vdW": -1.67, "RPBE": -1.19, "range": "0.75 eV, 46% of their mean size (0.27 eV without RPBE)", "signs": "agree"}, "in_rev-vdW-DF2": {"apart": {"Si2Cl6*": "no bond to the slab", "SiCl3*": "Si to 1 Si; Cl to 1 Zr"}, "at_the_top": {"bonds_to_the_slab_Å": {"Si5–Si(s)": [2.35], "Cl6–Si(s)": [2.45], "Cl6–Zr(s)": [2.68]}, "own_bonds_Å": {"Cl1–Si2": 2.09, "Si2–Cl3": 2.08, "Si2–Cl4": 2.09, "Si5–Cl6": 2.59, "Si5–Cl7": 2.14, "Si5–Cl8": 2.08}, "bader_charge_e": -0.93, "bader_charges_e": {"Cl1": -0.72, "Si2": 1.94, "Cl3": -0.71, "Cl4": -0.72, "Si5": 1.35, "Cl6": -0.65, "Cl7": -0.72, "Cl8": -0.71}, "work_function_eV": {"clean": 4.95, "with_it": 5.67}, "d_band_centre_of_the_bonded_atoms_when_clean_eV": 1.29, "largest_move_of_a_slab_atom_Å": 0.19, "wavenumbers_cm-1": "70i 6i 29 35 51 66 71 73 88 90 120 131 147 161 179 180 213 224 268 407 418 497 508 513", "structure_Å": "Cl1 0.00 0.00 3.00; Si2 0.15 2.08 2.96; Cl3 -0.36 2.66 4.89; Cl4 2.19 2.54 2.86; Si5 -2.12 3.48 1.75; Cl6 -0.16 5.09 1.21; Cl7 -3.36 1.81 2.23; Cl8 -2.91 4.93 3.01; Si(s) -2.30 3.70 -0.58; Zr(s) 0.46 4.20 -1.24; Si(s) -0.17 6.95 -0.39"}}, "notes": ["Si2Cl6* is taken as it lands from the gas, with no full bond from its Si to the slab. A form with one may be much lower, and may be the one in which it lands on another face.", "Past the top further bonds part, to give SiCl3* + SiCl2* + Cl*, so the path doesn't end at the equation's products, and any backward rate follows only from detailed balance.", "In RPBE the reactant lies above the free molecule at this structure, so that method's rates here mean little."], "run_times": ["a search for a fragment's poses with the learned potential PET-MAD (62 atoms): 266 s on 16 vCPUs (Intel Xeon).", "a search for a step's saddles with the learned potential PET-MAD, 2 runs (62 atoms): 2,252 to 2,775 s each on 16 vCPUs (AMD EPYC, Intel Xeon).", "rev-vdW-DF2 search for a saddle and its ends in our DFT code, with the learned potential PET-MAD choosing the steps, 2 runs (62 atoms): 2,239 to 2,483 s each on 16 vCPUs (AMD EPYC).", "rev-vdW-DF2 relaxation of a slab in our DFT code (54 atoms): 18 s on 16 vCPUs (AMD EPYC).", "rev-vdW-DF2 single point on a slab in our DFT code, with a search for lower electronic states, 3 runs (54 to 62 atoms): 10 to 356 s each on 16 vCPUs (AMD EPYC, Intel Xeon).", "r²SCAN+rVV10 single point on a slab in our DFT code, with a search for lower electronic states, 2 runs (54 to 62 atoms): 59 to 227 s each on 16 vCPUs (AMD EPYC, Intel Xeon).", "optB88-vdW single point on a slab in our DFT code, with a search for lower electronic states, 2 runs (54 to 62 atoms): 75 to 94 s each on 16 vCPUs (Intel Xeon).", "RPBE single point on a slab in our DFT code, with a search for lower electronic states, 2 runs (54 to 62 atoms): 15 to 42 s each on 16 vCPUs (AMD EPYC, Intel Xeon).", "searches for saddles and their ends with a learned potential, and not DFT (62 atoms): 26 s on one shared H100.", "rev-vdW-DF2 relaxation of a held top in our DFT code, with the learned potential PET-MAD choosing the steps (62 atoms): 216 s on 16 vCPUs (Intel Xeon).", "rev-vdW-DF2 force constants of an adsorbate by finite differences in our DFT code, 2 runs (62 atoms): 200 to 261 s each on 16 vCPUs (AMD EPYC, Intel Xeon)."]}